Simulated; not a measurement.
{"material": "amorphous Hf₀.₆Be₀.₄O₁.₆ on 4H-SiC", "family": "amorphous insulators on GaN and silicon carbide", "design": {"channel": "4H-SiC", "host": "Hf", "guest": "Be", "share": 0.4, "nitrogen": 0}, "what": "one periodic stack of amorphous Hf₀.₆Be₀.₄O₁.₆ and 4H-SiC(0001), with two interfaces", "formula": "Be16Hf24C120H24O76Si120", "method": "Quenched from the melt with the learned potential PET-MAD, and partly relaxed in r²SCAN with the channel's inner planes held. The barriers use this stack's line-up, HSE06 edges for the channel, and dielectric-dependent PBE0 edges for the vibrating glass. The channel is two mirrored halves, whose backs are capped with hydrogen and face each other across a gap.", "check_against_measurements": {"summary": "Barriers for holes were compared with 18 photoemission values from three groups, mostly of simple oxides on GaN. A change of insulator within one group's values was 0.63 eV off, against 1.03 eV for predicting no change, but among the metal oxides alone it was hardly better than predicting no change. Barriers for electrons failed the same check (1.6 eV off, no better than no change), and oxynitrides, the interface's own dipole and the other properties are unchecked.", "properties": {"barrier for holes": {"bar": "missed, with an error in a change of 0.63 eV, where 0.5 was allowed and predicting no change gives 1.03", "least_change_taken_as_resolved": "0.65 eV"}}, "failed": {"barrier for electrons": "an error in a change of 1.63 eV, against a bar of 0.50 and 1.60 for predicting no change"}}, "known_limit": "Against 12 measured cases on GaN and SiC, ten of this method's conduction edges were within about 0.8 eV, as often high as low. MgO's was about 3 eV too low, and that of an oxide of Al and Ti 1.5 eV too high. So a change in the barrier for electrons between insulators was no better than predicting none.", "caveats": ["By our own rule, a cell is partly crystallised if its cations' strongest Bragg peak is over half a perfect crystal's. Glassy ones have 0.15 to 0.4 of it, and some lie between.", "The hybrid's gaps of these glasses can miss those of real films by about 2 eV either way. Silica's is 9.9 eV against a measured 8.9 (Afanas'ev and Stesmans, 2000), and MgO's barriers on GaN are 2.3 eV for holes and 0.1 for electrons, against a measured 1.2 and 2.8 (Supardan and colleagues, 2019)."], "against_photoemission": "This very pair wasn't compared. In the check's HfO₂ on 4H-SiC, the insulator's conduction edge over the channel's valence edge is 0.23 eV above one group's measured value, and the barrier for holes is 0.57 eV above one group's measured value. This design may miss by another amount.", "quench_ps": 13.8, "partly_crystallised": false, "strongest_bragg_peak_of_the_cations": 0.204, "barriers_ev": {"electrons": 0.512, "holes": 2.672}, "r2scan_gap_at_one_k_point_ev": 2.684, "largest_force_left_ev_angstrom": 0.057, "structure_from_learned_potential": {"lattice_angstrom": [[9.228, 5.328, 0.0], [-9.228, 5.328, 0.0], [0.0, 0.0, 43.028]], "sites_fractional": [["Si", 0.0032, 0.501, 0.6368], ["Si", 0.168, 0.838, 0.6373], ["Si", 0.9961, 0.9961, 0.6388], ["Si", 0.1667, 0.3315, 0.6375], ["Si", 0.3313, 0.6658, 0.6378], ["Si", 0.3368, 0.1685, 0.638], ["Si", 0.5007, 0.5055, 0.6351], ["Si", 0.6646, 0.8333, 0.6359], ["Si", 0.5018, 0.0013, 0.6367], ["Si", 0.6679, 0.3379, 0.637], ["Si", 0.8352, 0.6701, 0.6367], ["Si", 0.8369, 0.1724, 0.6384], ["C", 0.1682, 0.6704, 0.6234], ["C", 0.3347, 0.0022, 0.6226], ["C", 0.1665, 0.1642, 0.6241], ["C", 0.3315, 0.5004, 0.6223], ["C", 0.4978, 0.8322, 0.6223], ["C", 0.4995, 0.3361, 0.6222], ["C", 0.6689, 0.6689, 0.6214], ["C", 0.8326, 0.0016, 0.6236], ["C", 0.6683, 0.1695, 0.6231], ["C", 0.8365, 0.5029, 0.623], ["C", 0.0015, 0.8346, 0.6219], ["C", 0.0032, 0.3357, 0.6217], ["Si", 0.167, 0.6674, 0.5788], ["Si", 0.3332, 0.0005, 0.5786], ["Si", 0.1664, 0.1659, 0.5793], ["Si", 0.3324, 0.4999, 0.5784], ["Si", 0.4993, 0.8329, 0.5784], ["Si", 0.4995, 0.3334, 0.5784], ["Si", 0.6674, 0.6671, 0.5779], ["Si", 0.8335, 0.0005, 0.5791], ["Si", 0.6672, 0.1673, 0.5789], ["Si", 0.8341, 0.5004, 0.5787], ["Si", 0.0004, 0.8337, 0.5785], ["Si", 0.0005, 0.3336, 0.5785], ["C", 0.1667, 0.5, 0.5639], ["C", 0.3333, 0.8333, 0.5639], ["C", 0.1667, 1.0, 0.5639], ["C", 0.3333, 0.3333, 0.5639], ["C", 0.5, 0.6667, 0.5639], ["C", 0.5, 0.1667, 0.5639], ["C", 0.6667, 0.5, 0.5639], ["C", 0.8333, 0.8333, 0.5639], ["C", 0.6667, 1.0, 0.5639], ["C", 0.8333, 0.3333, 0.5639], ["C", 0.0, 0.6667, 0.5639], ["C", 0.0, 0.1667, 0.5639], ["Si", 0.1667, 0.5, 0.5199], ["Si", 0.3333, 0.8333, 0.5199], ["Si", 0.1667, 1.0, 0.5199], ["Si", 0.3333, 0.3333, 0.5199], ["Si", 0.5, 0.6667, 0.5199], ["Si", 0.5, 0.1667, 0.5199], ["Si", 0.6667, 0.5, 0.5199], ["Si", 0.8333, 0.8333, 0.5199], ["Si", 0.6667, 1.0, 0.5199], ["Si", 0.8333, 0.3333, 0.5199], ["Si", 0.0, 0.6667, 0.5199], ["Si", 0.0, 0.1667, 0.5199], ["C", 0.1667, 0.6667, 0.5052], ["C", 0.3333, 0.0, 0.5052], ["C", 0.1667, 0.1667, 0.5052], ["C", 0.3333, 0.5, 0.5052], ["C", 0.5, 0.8333, 0.5052], ["C", 0.5, 0.3333, 0.5052], ["C", 0.6667, 0.6667, 0.5052], ["C", 0.8333, 0.0, 0.5052], ["C", 0.6667, 0.1667, 0.5052], ["C", 0.8333, 0.5, 0.5052], ["C", 0.0, 0.8333, 0.5052], ["C", 0.0, 0.3333, 0.5052], ["Si", 0.1667, 0.6667, 0.4613], ["Si", 0.3333, 0.0, 0.4613], ["Si", 0.1667, 0.1667, 0.4613], ["Si", 0.3333, 0.5, 0.4613], ["Si", 0.5, 0.8333, 0.4613], ["Si", 0.5, 0.3333, 0.4613], ["Si", 0.6667, 0.6667, 0.4613], ["Si", 0.8333, 0.0, 0.4613], ["Si", 0.6667, 0.1667, 0.4613], ["Si", 0.8333, 0.5, 0.4613], ["Si", 0.0, 0.8333, 0.4613], ["Si", 0.0, 0.3333, 0.4613], ["C", 1.0, 0.5, 0.4468], ["C", 0.1667, 0.8333, 0.4468], ["C", 0.0, 0.0, 0.4468], ["C", 0.1667, 0.3333, 0.4468], ["C", 0.3333, 0.6667, 0.4468], ["C", 0.3333, 0.1667, 0.4468], ["C", 0.5, 0.5, 0.4468], ["C", 0.6667, 0.8333, 0.4468], ["C", 0.5, 1.0, 0.4468], ["C", 0.6667, 0.3333, 0.4468], ["C", 0.8333, 0.6667, 0.4468], ["C", 0.8333, 0.1667, 0.4468], ["Si", 1.0, 0.5, 0.4028], ["Si", 0.1667, 0.8333, 0.4028], ["Si", 0.0, 0.0, 0.4028], ["Si", 0.1667, 0.3333, 0.4028], ["Si", 0.3333, 0.6667, 0.4028], ["Si", 0.3333, 0.1667, 0.4028], ["Si", 0.5, 0.5, 0.4028], ["Si", 0.6667, 0.8333, 0.4028], ["Si", 0.5, 1.0, 0.4028], ["Si", 0.6667, 0.3333, 0.4028], ["Si", 0.8333, 0.6667, 0.4028], ["Si", 0.8333, 0.1667, 0.4028], ["C", 0.1667, 0.6667, 0.3882], ["C", 0.3333, 0.0, 0.3882], ["C", 0.1667, 0.1667, 0.3882], ["C", 0.3333, 0.5, 0.3882], ["C", 0.5, 0.8333, 0.3882], ["C", 0.5, 0.3333, 0.3882], ["C", 0.6667, 0.6667, 0.3882], ["C", 0.8333, 0.0, 0.3882], ["C", 0.6667, 0.1667, 0.3882], ["C", 0.8333, 0.5, 0.3882], ["C", 0.0, 0.8333, 0.3882], ["C", 0.0, 0.3333, 0.3882], ["H", 0.1667, 0.6667, 0.3633], ["H", 0.3333, 0.0, 0.3633], ["H", 0.1667, 0.1667, 0.3633], ["H", 0.3333, 0.5, 0.3633], ["H", 0.5, 0.8333, 0.3633], ["H", 0.5, 0.3333, 0.3633], ["H", 0.6667, 0.6667, 0.3633], ["H", 0.8333, 0.0, 0.3633], ["H", 0.6667, 0.1667, 0.3633], ["H", 0.8333, 0.5, 0.3633], ["H", 0.0, 0.8333, 0.3633], ["H", 0.0, 0.3333, 0.3633], ["Si", 0.0008, 0.5025, 0.9999], ["Si", 0.1664, 0.8347, 0.0001], ["Si", 0.9958, 0.9983, 0.0002], ["Si", 0.1684, 0.3359, 0.9996], ["Si", 0.331, 0.6693, 0.0016], ["Si", 0.3345, 0.1686, 0.0007], ["Si", 0.4978, 0.4982, 0.9997], ["Si", 0.6645, 0.8307, 0.9987], ["Si", 0.5018, 0.0001, 0.9993], ["Si", 0.6632, 0.3322, 0.9992], ["Si", 0.8305, 0.6659, 0.9986], ["Si", 0.8339, 0.1698, 0.9971], ["C", 0.1657, 0.6687, 0.0157], ["C", 0.3344, 0.0012, 0.014], ["C", 0.1651, 0.1663, 0.0143], ["C", 0.3335, 0.5019, 0.0145], ["C", 0.5006, 0.8335, 0.0144], ["C", 0.499, 0.3342, 0.0151], ["C", 0.6653, 0.6651, 0.014], ["C", 0.83, 0.0001, 0.0135], ["C", 0.6673, 0.1678, 0.0137], ["C", 0.8316, 0.5004, 0.0133], ["C", 0.9972, 0.8318, 0.0139], ["C", 0.0008, 0.3346, 0.0136], ["Si", 0.1664, 0.667, 0.0589], ["Si", 0.3338, 0.0003, 0.0582], ["Si", 0.1662, 0.1666, 0.0583], ["Si", 0.3333, 0.5001, 0.0585], ["Si", 0.5006, 0.8336, 0.0584], ["Si", 0.5, 0.3336, 0.0586], ["Si", 0.6666, 0.6664, 0.0581], ["Si", 0.8325, 0.0002, 0.0578], ["Si", 0.667, 0.1669, 0.0578], ["Si", 0.8328, 0.5002, 0.0579], ["Si", 0.9991, 0.8326, 0.0582], ["Si", 0.9999, 0.3332, 0.0579], ["C", 0.1667, 0.5, 0.073], ["C", 0.3333, 0.8333, 0.073], ["C", 0.1667, 1.0, 0.073], ["C", 0.3333, 0.3333, 0.073], ["C", 0.5, 0.6667, 0.073], ["C", 0.5, 0.1667, 0.073], ["C", 0.6667, 0.5, 0.073], ["C", 0.8333, 0.8333, 0.073], ["C", 0.6667, 1.0, 0.073], ["C", 0.8333, 0.3333, 0.073], ["C", 0.0, 0.6667, 0.073], ["C", 0.0, 0.1667, 0.073], ["Si", 0.1667, 0.5, 0.117], ["Si", 0.3333, 0.8333, 0.117], ["Si", 0.1667, 1.0, 0.117], ["Si", 0.3333, 0.3333, 0.117], ["Si", 0.5, 0.6667, 0.117], ["Si", 0.5, 0.1667, 0.117], ["Si", 0.6667, 0.5, 0.117], ["Si", 0.8333, 0.8333, 0.117], ["Si", 0.6667, 1.0, 0.117], ["Si", 0.8333, 0.3333, 0.117], ["Si", 0.0, 0.6667, 0.117], ["Si", 0.0, 0.1667, 0.117], ["C", 0.1667, 0.6667, 0.1317], ["C", 0.3333, 0.0, 0.1317], ["C", 0.1667, 0.1667, 0.1317], ["C", 0.3333, 0.5, 0.1317], ["C", 0.5, 0.8333, 0.1317], ["C", 0.5, 0.3333, 0.1317], ["C", 0.6667, 0.6667, 0.1317], ["C", 0.8333, 0.0, 0.1317], ["C", 0.6667, 0.1667, 0.1317], ["C", 0.8333, 0.5, 0.1317], ["C", 0.0, 0.8333, 0.1317], ["C", 0.0, 0.3333, 0.1317], ["Si", 0.1667, 0.6667, 0.1756], ["Si", 0.3333, 0.0, 0.1756], ["Si", 0.1667, 0.1667, 0.1756], ["Si", 0.3333, 0.5, 0.1756], ["Si", 0.5, 0.8333, 0.1756], ["Si", 0.5, 0.3333, 0.1756], ["Si", 0.6667, 0.6667, 0.1756], ["Si", 0.8333, 0.0, 0.1756], ["Si", 0.6667, 0.1667, 0.1756], ["Si", 0.8333, 0.5, 0.1756], ["Si", 0.0, 0.8333, 0.1756], ["Si", 0.0, 0.3333, 0.1756], ["C", 1.0, 0.5, 0.1901], ["C", 0.1667, 0.8333, 0.1901], ["C", 0.0, 0.0, 0.1901], ["C", 0.1667, 0.3333, 0.1901], ["C", 0.3333, 0.6667, 0.1901], ["C", 0.3333, 0.1667, 0.1901], ["C", 0.5, 0.5, 0.1901], ["C", 0.6667, 0.8333, 0.1901], ["C", 0.5, 1.0, 0.1901], ["C", 0.6667, 0.3333, 0.1901], ["C", 0.8333, 0.6667, 0.1901], ["C", 0.8333, 0.1667, 0.1901], ["Si", 1.0, 0.5, 0.2341], ["Si", 0.1667, 0.8333, 0.2341], ["Si", 0.0, 0.0, 0.2341], ["Si", 0.1667, 0.3333, 0.2341], ["Si", 0.3333, 0.6667, 0.2341], ["Si", 0.3333, 0.1667, 0.2341], ["Si", 0.5, 0.5, 0.2341], ["Si", 0.6667, 0.8333, 0.2341], ["Si", 0.5, 1.0, 0.2341], ["Si", 0.6667, 0.3333, 0.2341], ["Si", 0.8333, 0.6667, 0.2341], ["Si", 0.8333, 0.1667, 0.2341], ["C", 0.1667, 0.6667, 0.2487], ["C", 0.3333, 0.0, 0.2487], ["C", 0.1667, 0.1667, 0.2487], ["C", 0.3333, 0.5, 0.2487], ["C", 0.5, 0.8333, 0.2487], ["C", 0.5, 0.3333, 0.2487], ["C", 0.6667, 0.6667, 0.2487], ["C", 0.8333, 0.0, 0.2487], ["C", 0.6667, 0.1667, 0.2487], ["C", 0.8333, 0.5, 0.2487], ["C", 0.0, 0.8333, 0.2487], ["C", 0.0, 0.3333, 0.2487], ["H", 0.1667, 0.6667, 0.2736], ["H", 0.3333, 0.0, 0.2736], ["H", 0.1667, 0.1667, 0.2736], ["H", 0.3333, 0.5, 0.2736], ["H", 0.5, 0.8333, 0.2736], ["H", 0.5, 0.3333, 0.2736], ["H", 0.6667, 0.6667, 0.2736], ["H", 0.8333, 0.0, 0.2736], ["H", 0.6667, 0.1667, 0.2736], ["H", 0.8333, 0.5, 0.2736], ["H", 0.0, 0.8333, 0.2736], ["H", 0.0, 0.3333, 0.2736], ["O", 0.8606, 0.1981, 0.6752], ["O", 0.3525, 0.9578, 0.7992], ["O", 0.4949, 0.7281, 0.7894], ["O", 0.1544, 0.3263, 0.6757], ["O", 0.195, 0.5149, 0.9116], ["O", 0.0245, 0.201, 0.9084], ["Hf", 0.3608, 0.8024, 0.7713], ["Be", 0.7608, 0.7715, 0.943], ["O", 0.5343, 0.6881, 0.7239], ["Hf", 0.7462, 0.7663, 0.7085], ["O", 0.772, 0.1809, 0.7493], ["O", 0.8199, 0.6728, 0.9589], ["Be", 0.8357, 0.5904, 0.9298], ["O", 0.4996, 0.2126, 0.7287], ["O", 0.3228, 0.671, 0.963], ["O", 0.9634, 0.8125, 0.7244], ["O", 0.0744, 0.9792, 0.9017], ["Be", 0.0578, 0.3658, 0.9056], ["O", 0.3097, 0.4464, 0.7951], ["Hf", 0.8704, 0.4738, 0.8764], ["Hf", 0.1507, 0.6765, 0.9339], ["O", 0.9749, 0.638, 0.9094], ["O", 0.5008, 0.5241, 0.6735], ["Be", 0.4065, 0.7972, 0.8737], ["Hf", 0.4118, 0.1417, 0.7714], ["Hf", 0.6355, 0.609, 0.8737], ["O", 0.4828, 0.757, 0.9034], ["Hf", 0.4718, 0.5425, 0.7611], ["O", 0.6422, 0.8096, 0.6741], ["O", 0.6057, 0.2065, 0.7971], ["Be", 0.1887, 0.3133, 0.7129], ["O", 0.9956, 0.9961, 0.9619], ["O", 0.7849, 0.5882, 0.8497], ["O", 0.2714, 0.5883, 0.754], ["O", 0.2784, 0.0933, 0.8457], ["O", 0.4957, 0.4282, 0.8435], ["O", 0.3566, 0.1743, 0.6768], ["O", 0.0051, 0.5921, 0.7461], ["O", 0.7695, 0.7799, 0.9055], ["Hf", 0.1475, 0.6002, 0.714], ["Hf", 0.3008, 0.2872, 0.8238], ["Be", 0.0201, 0.3622, 0.8311], ["O", 0.1624, 0.8467, 0.6766], ["O", 0.0103, 0.5207, 0.9625], ["O", 0.0394, 0.505, 0.8485], ["Hf", 0.511, 0.3249, 0.9283], ["O", 0.8516, 0.512, 0.7923], ["Be", 0.8558, 0.1944, 0.9247], ["O", 0.7953, 0.8568, 0.7529], ["O", 0.3103, 0.8477, 0.9051], ["O", 0.489, 0.4907, 0.961], ["O", 0.1844, 0.3369, 0.9612], ["O", 0.0195, 0.495, 0.6752], ["Be", 0.6436, 0.0884, 0.7697], ["Hf", 0.5398, 0.9757, 0.9175], ["O", 0.6595, 0.9931, 0.7989], ["O", 0.1579, 0.8072, 0.8552], ["Hf", 0.7436, 0.8572, 0.801], ["Hf", 0.2742, 0.0135, 0.8879], ["O", 0.3364, 0.1799, 0.9623], ["Be", 0.001, 0.3295, 0.6865], ["O", 0.508, 0.9905, 0.9617], ["O", 0.2357, 0.0148, 0.7408], ["O", 0.8453, 0.6914, 0.6748], ["O", 0.4931, 0.1369, 0.9077], ["O", 0.0439, 0.4131, 0.7907], ["O", 0.0702, 0.3834, 0.7217], ["Be", 0.4651, 0.7027, 0.8267], ["O", 0.3096, 0.2122, 0.9055], ["Hf", 0.6544, 0.1196, 0.8353], ["O", 0.6746, 0.6231, 0.7888], ["Hf", 0.1615, 0.9024, 0.817], ["O", 0.8385, 0.1781, 0.96], ["O", 0.5186, 0.9665, 0.8647], ["O", 0.4939, 0.0009, 0.7512], ["Hf", 0.3725, 0.0055, 0.7072], ["O", 0.3326, 0.656, 0.6768], ["O", 0.8864, 0.9713, 0.8423], ["Be", 0.4781, 0.6649, 0.689], ["O", 0.6144, 0.7395, 0.8411], ["O", 0.9441, 0.08, 0.7885], ["O", 0.3376, 0.6947, 0.8447], ["O", 0.663, 0.8133, 0.9606], ["O", 0.8688, 0.2114, 0.834], ["Hf", 0.9622, 0.2433, 0.7586], ["O", 0.355, 0.3876, 0.7272], ["Hf", 0.3917, 0.5787, 0.93], ["Hf", 0.5195, 0.3708, 0.7016], ["O", 0.1151, 0.2723, 0.8363], ["O", 0.6949, 0.3162, 0.8514], ["O", 0.1672, 0.83, 0.9623], ["O", 0.6613, 0.3581, 0.6741], ["O", 0.4933, 0.9952, 0.6743], ["Hf", 0.0467, 0.9966, 0.7554], ["O", 0.4759, 0.3495, 0.7852], ["O", 0.6772, 0.5555, 0.7292], ["O", 0.9011, 0.3413, 0.9045], ["O", 0.2125, 0.1109, 0.7916], ["O", 0.9744, 0.829, 0.7906], ["Hf", 0.6598, 0.4279, 0.8155], ["O", 0.7506, 0.0469, 0.9055], ["O", 0.6466, 0.3326, 0.9618], ["O", 0.1573, 0.6956, 0.7996], ["O", 0.7078, 0.4823, 0.9076], ["O", 0.0739, 0.1665, 0.7322], ["Be", 0.0148, 0.5511, 0.7839], ["Hf", 0.8934, 0.9848, 0.8887], ["Be", 0.9606, 0.1316, 0.8258], ["O", 0.4736, 0.4862, 0.9029], ["Be", 0.2073, 0.4914, 0.7828], ["O", 0.2883, 0.8024, 0.7269], ["Hf", 0.153, 0.1577, 0.9374], ["Be", 0.1745, 0.6669, 0.8395], ["O", 0.9821, 0.9646, 0.6764], ["Hf", 0.8537, 0.6531, 0.7605], ["Be", 0.0104, 0.8371, 0.6879]]}, "structure_after_r2scan": {"lattice_angstrom": [[9.228, 5.328, 0.0], [-9.228, 5.328, 0.0], [0.0, 0.0, 43.028]], "sites_fractional": [["Si", 0.0036, 0.4996, 0.637], ["Si", 0.1681, 0.8364, 0.6373], ["Si", 0.9956, 0.9944, 0.639], ["Si", 0.1671, 0.3299, 0.6375], ["Si", 0.3319, 0.6645, 0.6377], ["Si", 0.3367, 0.1669, 0.6379], ["Si", 0.5008, 0.5041, 0.635], ["Si", 0.665, 0.8324, 0.6357], ["Si", 0.5019, 0.9997, 0.6367], ["Si", 0.6686, 0.3365, 0.637], ["Si", 0.8349, 0.6682, 0.6366], ["Si", 0.837, 0.1708, 0.6386], ["C", 0.1682, 0.669, 0.6235], ["C", 0.3349, 0.0008, 0.6227], ["C", 0.1663, 0.1627, 0.6243], ["C", 0.3316, 0.4989, 0.6223], ["C", 0.4983, 0.8313, 0.6223], ["C", 0.5001, 0.3351, 0.6224], ["C", 0.6689, 0.6678, 0.6214], ["C", 0.8329, 0.0007, 0.6236], ["C", 0.6684, 0.1683, 0.6233], ["C", 0.8369, 0.5015, 0.6231], ["C", 0.0015, 0.8334, 0.622], ["C", 0.0033, 0.3343, 0.6219], ["Si", 0.1671, 0.6671, 0.5788], ["Si", 0.3332, 0.0002, 0.5786], ["Si", 0.1663, 0.1654, 0.5793], ["Si", 0.3324, 0.4996, 0.5784], ["Si", 0.4993, 0.8327, 0.5784], ["Si", 0.4995, 0.3333, 0.5784], ["Si", 0.6674, 0.6669, 0.5779], ["Si", 0.8335, 0.0003, 0.5791], ["Si", 0.6672, 0.167, 0.579], ["Si", 0.8342, 0.5002, 0.5787], ["Si", 0.0004, 0.8335, 0.5785], ["Si", 0.0005, 0.3334, 0.5785], ["C", 0.1667, 0.5, 0.5639], ["C", 0.3333, 0.8333, 0.5639], ["C", 0.1667, 1.0, 0.5639], ["C", 0.3333, 0.3333, 0.5639], ["C", 0.5, 0.6667, 0.5639], ["C", 0.5, 0.1667, 0.5639], ["C", 0.6667, 0.5, 0.5639], ["C", 0.8333, 0.8333, 0.5639], ["C", 0.6667, 1.0, 0.5639], ["C", 0.8333, 0.3333, 0.5639], ["C", 0.0, 0.6667, 0.5639], ["C", 0.0, 0.1667, 0.5639], ["Si", 0.1667, 0.5, 0.5199], ["Si", 0.3333, 0.8333, 0.5199], ["Si", 0.1667, 1.0, 0.5199], ["Si", 0.3333, 0.3333, 0.5199], ["Si", 0.5, 0.6667, 0.5199], ["Si", 0.5, 0.1667, 0.5199], ["Si", 0.6667, 0.5, 0.5199], ["Si", 0.8333, 0.8333, 0.5199], ["Si", 0.6667, 1.0, 0.5199], ["Si", 0.8333, 0.3333, 0.5199], ["Si", 0.0, 0.6667, 0.5199], ["Si", 0.0, 0.1667, 0.5199], ["C", 0.1667, 0.6667, 0.5052], ["C", 0.3333, 0.0, 0.5052], ["C", 0.1667, 0.1667, 0.5052], ["C", 0.3333, 0.5, 0.5052], ["C", 0.5, 0.8333, 0.5052], ["C", 0.5, 0.3333, 0.5052], ["C", 0.6667, 0.6667, 0.5052], ["C", 0.8333, 0.0, 0.5052], ["C", 0.6667, 0.1667, 0.5052], ["C", 0.8333, 0.5, 0.5052], ["C", 0.0, 0.8333, 0.5052], ["C", 0.0, 0.3333, 0.5052], ["Si", 0.1667, 0.6667, 0.4613], ["Si", 0.3333, 0.0, 0.4613], ["Si", 0.1667, 0.1667, 0.4613], ["Si", 0.3333, 0.5, 0.4613], ["Si", 0.5, 0.8333, 0.4613], ["Si", 0.5, 0.3333, 0.4613], ["Si", 0.6667, 0.6667, 0.4613], ["Si", 0.8333, 0.0, 0.4613], ["Si", 0.6667, 0.1667, 0.4613], ["Si", 0.8333, 0.5, 0.4613], ["Si", 0.0, 0.8333, 0.4613], ["Si", 0.0, 0.3333, 0.4613], ["C", 1.0, 0.5, 0.4468], ["C", 0.1667, 0.8333, 0.4468], ["C", 0.0, 0.0, 0.4468], ["C", 0.1667, 0.3333, 0.4468], ["C", 0.3333, 0.6667, 0.4468], ["C", 0.3333, 0.1667, 0.4468], ["C", 0.5, 0.5, 0.4468], ["C", 0.6667, 0.8333, 0.4468], ["C", 0.5, 1.0, 0.4468], ["C", 0.6667, 0.3333, 0.4468], ["C", 0.8333, 0.6667, 0.4468], ["C", 0.8333, 0.1667, 0.4468], ["Si", 1.0, 0.5, 0.4028], ["Si", 0.1667, 0.8333, 0.4028], ["Si", 0.0, 0.0, 0.4028], ["Si", 0.1667, 0.3333, 0.4028], ["Si", 0.3333, 0.6667, 0.4028], ["Si", 0.3333, 0.1667, 0.4028], ["Si", 0.5, 0.5, 0.4028], ["Si", 0.6667, 0.8333, 0.4028], ["Si", 0.5, 1.0, 0.4028], ["Si", 0.6667, 0.3333, 0.4028], ["Si", 0.8333, 0.6667, 0.4028], ["Si", 0.8333, 0.1667, 0.4028], ["C", 0.1667, 0.6667, 0.3882], ["C", 0.3333, 0.0, 0.3882], ["C", 0.1667, 0.1667, 0.3882], ["C", 0.3333, 0.5, 0.3882], ["C", 0.5, 0.8333, 0.3882], ["C", 0.5, 0.3333, 0.3882], ["C", 0.6667, 0.6667, 0.3882], ["C", 0.8333, 0.0, 0.3882], ["C", 0.6667, 0.1667, 0.3882], ["C", 0.8333, 0.5, 0.3882], ["C", 0.0, 0.8333, 0.3882], ["C", 0.0, 0.3333, 0.3882], ["H", 0.1667, 0.6667, 0.3633], ["H", 0.3333, 0.0, 0.3633], ["H", 0.1667, 0.1667, 0.3633], ["H", 0.3333, 0.5, 0.3633], ["H", 0.5, 0.8333, 0.3633], ["H", 0.5, 0.3333, 0.3633], ["H", 0.6667, 0.6667, 0.3633], ["H", 0.8333, 0.0, 0.3633], ["H", 0.6667, 0.1667, 0.3633], ["H", 0.8333, 0.5, 0.3633], ["H", 0.0, 0.8333, 0.3633], ["H", 0.0, 0.3333, 0.3633], ["Si", 0.9992, 0.5006, 0.0001], ["Si", 0.1645, 0.8326, 0.0008], ["Si", 0.9949, 0.9966, 0.0004], ["Si", 0.1679, 0.335, 0.9996], ["Si", 0.3308, 0.6682, 0.0015], ["Si", 0.3339, 0.1669, 0.0008], ["Si", 0.4972, 0.4972, 0.9998], ["Si", 0.6641, 0.8296, 0.9988], ["Si", 0.5016, 0.9989, 0.9992], ["Si", 0.6624, 0.3308, 0.9994], ["Si", 0.8297, 0.6644, 0.9988], ["Si", 0.8332, 0.1685, 0.9975], ["C", 0.1652, 0.6669, 0.0157], ["C", 0.3339, 0.9997, 0.0139], ["C", 0.1646, 0.1653, 0.0142], ["C", 0.3329, 0.501, 0.0144], ["C", 0.5, 0.8325, 0.0143], ["C", 0.4983, 0.333, 0.015], ["C", 0.6648, 0.6641, 0.014], ["C", 0.8296, 0.9992, 0.0135], ["C", 0.6666, 0.1667, 0.0137], ["C", 0.8306, 0.4989, 0.0135], ["C", 0.9961, 0.8307, 0.0142], ["C", 0.0003, 0.3335, 0.0136], ["Si", 0.1664, 0.6666, 0.0589], ["Si", 0.3338, 0.0001, 0.0582], ["Si", 0.166, 0.1664, 0.0583], ["Si", 0.3332, 0.5, 0.0585], ["Si", 0.5005, 0.8334, 0.0583], ["Si", 0.4998, 0.3334, 0.0586], ["Si", 0.6664, 0.666, 0.0581], ["Si", 0.8322, 0.9999, 0.0578], ["Si", 0.6668, 0.1666, 0.0578], ["Si", 0.8326, 0.4999, 0.058], ["Si", 0.9987, 0.8323, 0.0583], ["Si", 1.0, 0.3331, 0.0579], ["C", 0.1667, 0.5, 0.073], ["C", 0.3333, 0.8333, 0.073], ["C", 0.1667, 1.0, 0.073], ["C", 0.3333, 0.3333, 0.073], ["C", 0.5, 0.6667, 0.073], ["C", 0.5, 0.1667, 0.073], ["C", 0.6667, 0.5, 0.073], ["C", 0.8333, 0.8333, 0.073], ["C", 0.6667, 1.0, 0.073], ["C", 0.8333, 0.3333, 0.073], ["C", 0.0, 0.6667, 0.073], ["C", 0.0, 0.1667, 0.073], ["Si", 0.1667, 0.5, 0.117], ["Si", 0.3333, 0.8333, 0.117], ["Si", 0.1667, 1.0, 0.117], ["Si", 0.3333, 0.3333, 0.117], ["Si", 0.5, 0.6667, 0.117], ["Si", 0.5, 0.1667, 0.117], ["Si", 0.6667, 0.5, 0.117], ["Si", 0.8333, 0.8333, 0.117], ["Si", 0.6667, 1.0, 0.117], ["Si", 0.8333, 0.3333, 0.117], ["Si", 0.0, 0.6667, 0.117], ["Si", 0.0, 0.1667, 0.117], ["C", 0.1667, 0.6667, 0.1317], ["C", 0.3333, 0.0, 0.1317], ["C", 0.1667, 0.1667, 0.1317], ["C", 0.3333, 0.5, 0.1317], ["C", 0.5, 0.8333, 0.1317], ["C", 0.5, 0.3333, 0.1317], ["C", 0.6667, 0.6667, 0.1317], ["C", 0.8333, 0.0, 0.1317], ["C", 0.6667, 0.1667, 0.1317], ["C", 0.8333, 0.5, 0.1317], ["C", 0.0, 0.8333, 0.1317], ["C", 0.0, 0.3333, 0.1317], ["Si", 0.1667, 0.6667, 0.1756], ["Si", 0.3333, 0.0, 0.1756], ["Si", 0.1667, 0.1667, 0.1756], ["Si", 0.3333, 0.5, 0.1756], ["Si", 0.5, 0.8333, 0.1756], ["Si", 0.5, 0.3333, 0.1756], ["Si", 0.6667, 0.6667, 0.1756], ["Si", 0.8333, 0.0, 0.1756], ["Si", 0.6667, 0.1667, 0.1756], ["Si", 0.8333, 0.5, 0.1756], ["Si", 0.0, 0.8333, 0.1756], ["Si", 0.0, 0.3333, 0.1756], ["C", 1.0, 0.5, 0.1901], ["C", 0.1667, 0.8333, 0.1901], ["C", 0.0, 0.0, 0.1901], ["C", 0.1667, 0.3333, 0.1901], ["C", 0.3333, 0.6667, 0.1901], ["C", 0.3333, 0.1667, 0.1901], ["C", 0.5, 0.5, 0.1901], ["C", 0.6667, 0.8333, 0.1901], ["C", 0.5, 1.0, 0.1901], ["C", 0.6667, 0.3333, 0.1901], ["C", 0.8333, 0.6667, 0.1901], ["C", 0.8333, 0.1667, 0.1901], ["Si", 1.0, 0.5, 0.2341], ["Si", 0.1667, 0.8333, 0.2341], ["Si", 0.0, 0.0, 0.2341], ["Si", 0.1667, 0.3333, 0.2341], ["Si", 0.3333, 0.6667, 0.2341], ["Si", 0.3333, 0.1667, 0.2341], ["Si", 0.5, 0.5, 0.2341], ["Si", 0.6667, 0.8333, 0.2341], ["Si", 0.5, 1.0, 0.2341], ["Si", 0.6667, 0.3333, 0.2341], ["Si", 0.8333, 0.6667, 0.2341], ["Si", 0.8333, 0.1667, 0.2341], ["C", 0.1667, 0.6667, 0.2487], ["C", 0.3333, 0.0, 0.2487], ["C", 0.1667, 0.1667, 0.2487], ["C", 0.3333, 0.5, 0.2487], ["C", 0.5, 0.8333, 0.2487], ["C", 0.5, 0.3333, 0.2487], ["C", 0.6667, 0.6667, 0.2487], ["C", 0.8333, 0.0, 0.2487], ["C", 0.6667, 0.1667, 0.2487], ["C", 0.8333, 0.5, 0.2487], ["C", 0.0, 0.8333, 0.2487], ["C", 0.0, 0.3333, 0.2487], ["H", 0.1667, 0.6667, 0.2736], ["H", 0.3333, 0.0, 0.2736], ["H", 0.1667, 0.1667, 0.2736], ["H", 0.3333, 0.5, 0.2736], ["H", 0.5, 0.8333, 0.2736], ["H", 0.5, 0.3333, 0.2736], ["H", 0.6667, 0.6667, 0.2736], ["H", 0.8333, 0.0, 0.2736], ["H", 0.6667, 0.1667, 0.2736], ["H", 0.8333, 0.5, 0.2736], ["H", 0.0, 0.8333, 0.2736], ["H", 0.0, 0.3333, 0.2736], ["O", 0.8612, 0.1945, 0.6755], ["O", 0.3545, 0.9554, 0.7985], ["O", 0.5108, 0.7323, 0.7862], ["O", 0.155, 0.3235, 0.6758], ["O", 0.1888, 0.5083, 0.9118], ["O", 0.0219, 0.1972, 0.9085], ["Hf", 0.3695, 0.8028, 0.7714], ["Be", 0.7563, 0.7647, 0.9432], ["O", 0.5371, 0.6867, 0.7231], ["Hf", 0.7495, 0.7667, 0.7082], ["O", 0.7762, 0.1873, 0.7505], ["O", 0.8171, 0.668, 0.9589], ["Be", 0.8342, 0.5835, 0.9303], ["O", 0.4987, 0.2109, 0.7286], ["O", 0.3234, 0.6689, 0.9627], ["O", 0.9637, 0.8072, 0.7242], ["O", 0.0702, 0.9756, 0.9015], ["Be", 0.0518, 0.3594, 0.9066], ["O", 0.3386, 0.4813, 0.8026], ["Hf", 0.8758, 0.4736, 0.8761], ["Hf", 0.1489, 0.6748, 0.9347], ["O", 0.9731, 0.6336, 0.9095], ["O", 0.5013, 0.5218, 0.6736], ["Be", 0.4543, 0.7869, 0.8663], ["Hf", 0.4116, 0.1405, 0.771], ["Hf", 0.6343, 0.5997, 0.8741], ["O", 0.4768, 0.7474, 0.9017], ["Hf", 0.4785, 0.5429, 0.7599], ["O", 0.6427, 0.808, 0.6739], ["O", 0.6042, 0.2051, 0.7971], ["Be", 0.188, 0.3076, 0.7129], ["O", 0.9942, 0.9933, 0.962], ["O", 0.7877, 0.5851, 0.8496], ["O", 0.2795, 0.5821, 0.7551], ["O", 0.2775, 0.0872, 0.8455], ["O", 0.4995, 0.4146, 0.8448], ["O", 0.3571, 0.173, 0.6767], ["O", 0.0101, 0.588, 0.7461], ["O", 0.7648, 0.7745, 0.9055], ["Hf", 0.1518, 0.5955, 0.7141], ["Hf", 0.3044, 0.2806, 0.8246], ["Be", 0.0248, 0.3576, 0.831], ["O", 0.1622, 0.8447, 0.6766], ["O", 0.0066, 0.5173, 0.9627], ["O", 0.0448, 0.5001, 0.8485], ["Hf", 0.5101, 0.3188, 0.9283], ["O", 0.8558, 0.5064, 0.7922], ["Be", 0.8465, 0.1877, 0.9252], ["O", 0.7968, 0.8521, 0.7532], ["O", 0.3026, 0.8558, 0.9097], ["O", 0.487, 0.4886, 0.9611], ["O", 0.1855, 0.3365, 0.961], ["O", 0.0216, 0.4926, 0.6756], ["Be", 0.6449, 0.0914, 0.77], ["Hf", 0.528, 0.9641, 0.9172], ["O", 0.6581, 0.9929, 0.7984], ["O", 0.1645, 0.8003, 0.8552], ["Hf", 0.7355, 0.8505, 0.8008], ["Hf", 0.2705, 0.0094, 0.8887], ["O", 0.335, 0.177, 0.9622], ["Be", 0.0026, 0.3265, 0.6864], ["O", 0.5094, 0.9902, 0.9614], ["O", 0.2359, 0.0102, 0.7406], ["O", 0.8446, 0.6874, 0.6749], ["O", 0.4946, 0.134, 0.9061], ["O", 0.0543, 0.4104, 0.791], ["O", 0.0718, 0.3795, 0.7221], ["Be", 0.443, 0.6475, 0.8216], ["O", 0.3066, 0.2067, 0.9057], ["Hf", 0.6585, 0.1187, 0.8351], ["O", 0.6784, 0.6173, 0.7889], ["Hf", 0.165, 0.8949, 0.8172], ["O", 0.8398, 0.1774, 0.9603], ["O", 0.5284, 0.9569, 0.8634], ["O", 0.4975, 0.0015, 0.7507], ["Hf", 0.3736, 0.0009, 0.7075], ["O", 0.3344, 0.6545, 0.6767], ["O", 0.8747, 0.9643, 0.8428], ["Be", 0.4819, 0.6647, 0.6884], ["O", 0.599, 0.718, 0.8403], ["O", 0.9427, 0.0735, 0.7885], ["O", 0.3434, 0.6854, 0.8414], ["O", 0.6615, 0.8106, 0.9606], ["O", 0.8722, 0.2087, 0.8334], ["Hf", 0.9648, 0.2405, 0.759], ["O", 0.3527, 0.3831, 0.7278], ["Hf", 0.3848, 0.5695, 0.93], ["Hf", 0.5201, 0.3671, 0.7009], ["O", 0.1168, 0.2647, 0.8349], ["O", 0.7011, 0.3147, 0.8511], ["O", 0.1596, 0.824, 0.9632], ["O", 0.6631, 0.3555, 0.6744], ["O", 0.4932, 0.9921, 0.6744], ["Hf", 0.0476, 0.9916, 0.7557], ["O", 0.4702, 0.346, 0.7859], ["O", 0.6744, 0.5506, 0.7296], ["O", 0.8948, 0.3345, 0.9046], ["O", 0.2138, 0.1093, 0.7913], ["O", 0.9816, 0.8222, 0.7898], ["Hf", 0.663, 0.4254, 0.8154], ["O", 0.7451, 0.0401, 0.9064], ["O", 0.6453, 0.3309, 0.9618], ["O", 0.163, 0.6912, 0.7991], ["O", 0.7068, 0.4782, 0.9074], ["O", 0.0739, 0.1611, 0.7324], ["Be", 0.0203, 0.5478, 0.7839], ["Hf", 0.8884, 0.9807, 0.8893], ["Be", 0.9584, 0.1237, 0.8255], ["O", 0.4703, 0.4797, 0.9029], ["Be", 0.2195, 0.4962, 0.7854], ["O", 0.2915, 0.7974, 0.7277], ["Hf", 0.1503, 0.1546, 0.938], ["Be", 0.1826, 0.6618, 0.84], ["O", 0.9788, 0.9602, 0.6766], ["Hf", 0.8571, 0.6471, 0.7601], ["Be", 0.0098, 0.8333, 0.6877]]}, "definitions": "The barrier for holes is the channel's valence edge less the insulator's, and that for electrons is the insulator's conduction edge less the channel's. By our own rule, the glass's valence edge passes over one filled level for every 20 anions, which in oxides usually puts it 0.2 to 0.7 eV under the highest, and with nitrogen can put it further. Its conduction edge passes over up to as many empty levels that are spread over fewer than ten atoms.", "run_times": ["r²SCAN and HSE06 on the channel's crystal (8 atoms): 8 s on 16 vCPUs (Intel Xeon).", "melt, quench and vibrations of the glass with PET-MAD, 6 runs (112 atoms): 1,056 to 1,323 s each on 4 vCPUs (Intel Xeon).", "r²SCAN relaxation of the glass in the DFT code, 6 runs (112 atoms): 329 to 565 s each on 16 vCPUs (Intel Xeon).", "levels of the glass in the DFT code, once with HSE06 and twice with dielectric-dependent PBE0, 6 runs (112 atoms): 555 to 1,049 s each on 16 vCPUs (Intel Xeon).", "melt and quench of the insulator on the channel with PET-MAD, 10 runs (284 atoms): 1,128 to 2,516 s each on 16 vCPUs (AMD EPYC).", "r²SCAN relaxation of the stack in the DFT code, 10 runs (380 atoms): 295 to 687 s each on 16 vCPUs (Intel Xeon)."]}